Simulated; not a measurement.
{"formula": "ZnMnO(AsO4)", "space_group": "Pnma", "property": "effective masses", "method": {"name": "r²SCAN+U without spin–orbit coupling or phonons, as the bare bands' conductivity masses, averaged over each edge's carriers at 300 K", "program": "The DFT code and BoltzTraP2 26.3.1", "known_error": "We have no test on magnets, whose masses depend strongly on the functional and the U."}, "notes": ["A carrier's mass is the harmonic mean over directions.", "The distance to the next band is the least at one k-point, among the states within 0.1 eV of the edge.", "A density-of-states mass is that of one band with both spins which would hold as many carriers.", "The moments are held in their order, which a real crystal may have lost at 300 K. Another order, even of nearly the same energy, can halve or double a heavy mass.", "These masses can depend strongly on the U, and with the same U two codes differed by a quarter in one of our tests. Real carriers in such a crystal may hop as small polarons, which are left out.", "Coordinates of k are in the reciprocal axes of the conventional cell.", "The remaining notes are on the crystal's structure and ground state.", "In our tests on oxides, the gap in r²SCAN with a U missed measured ones by 0.5 eV on average, and was about as often too wide as too narrow.", "r²SCAN+U can choose the wrong magnetic order, or give one to a crystal that really has none."], "caution": "Some of these results are doubtful; see the notes after them.", "structure": {"cell": {"a": 8.028, "b": 6.121, "c": 8.261}, "sites": [["Zn", "4c", 0.0161, 0.25, 0.3066], ["Mn", "4a", 0, 0, 0], ["As", "4c", 0.3552, 0.25, 0.8327], ["O", "4c", 0.0103, 0.25, 0.5323], ["O", "4c", 0.1651, 0.25, 0.9178], ["O", "4c", 0.4012, 0.25, 0.4052], ["O", "8d", 0.128, 0.5227, 0.2153]], "relaxed_in": "r²SCAN+U (U = 1.7 eV on Mn)", "starting_structure": "a calculated one from the Materials Project"}, "values": {"electron_mass_mₑ": 1.2, "electron_masses_by_direction_mₑ": {"along b": 1.1, "along a": 1.4, "along c": 1.4}, "electron_density_of_states_mass_mₑ": 1.2, "effective_density_of_conduction_states_at_300_K_per_cm3": 3.4e+19, "conduction_bottom_at": "zone-boundary point k = (0, 0.5, 0.5)", "distance_to_the_next_conduction_band_of_its_spin_eV": 0.0, "distance_to_the_conduction_bottom_of_the_other_spin_eV": 1.23, "hole_mass_mₑ": 1.4, "hole_masses_by_direction_mₑ": {"along a": 1.3, "along c": 1.3, "along b": 1.5}, "hole_density_of_states_mass_mₑ": 0.82, "effective_density_of_valence_states_at_300_K_per_cm3": 1.9e+19, "valence_top_at": "Γ", "distance_to_the_next_valence_band_of_its_spin_eV": 0.48, "distance_to_the_valence_top_of_the_other_spin_eV": 1.36}, "ground_state": {"method": "r²SCAN+U", "program": "dft", "energy_above_hull_meV_per_atom": 26, "magnetic_order": "ferromagnetic"}, "notes_on_the_results": {"notes": ["Two bands of one spin meet at the conduction bottom, to within 5 meV.", "The gap of these bands, 1.10 eV, is well under HSE06's, 2.58, but HSE06 can overstate the gaps of such compounds, so either may be the nearer.", "The remaining notes are on the crystal's structure and ground state.", "The crystal's relaxation began in space group P2_12_12_1 with 32 atoms in the primitive cell, and ended within 0.03 Å of the higher symmetry of space group Pnma.", "The gap depends on the magnetic order: on the k-points of the final runs in r²SCAN+U, an order with opposed spins at +1.5 meV per Mn has a gap about 0.4 eV wider than the given order's."]}, "run_times": {"this_property": ["r²SCAN+U single point with band energies, 5 runs (32 atoms, 96 k-points, spin-polarised): from 63 s (bands at 35 k-points) to 5.2 min (bands at 320 k-points) on 16 vCPUs (AMD EPYC), summing to 18 min.", "BoltzTraP2, band interpolation and Boltzmann transport (32 atoms, 6 bands, 435 irreducible k-points): 4 s on 4 vCPUs (Intel Xeon).", "Together these used 4.9 vCPU-hours."]}}